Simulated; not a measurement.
{"formula": "PaMnH5", "space_group": "Immm", "property": "relaxed structure and formation energy", "method": {"name": "r²SCAN", "program": "dft", "known_error": "On compounds of Pa to Cm in our tests, with or without rVV10, it missed over 50 measured formation enthalpies by 0.07 to 0.08 eV per atom and 147 volumes by 2.2% on average. Its competing phases and elements may have used any of our builds. Put on one zero, their energies agreed within 0.13 meV per atom in nine of ten, but about one magnetic run in fifty ended in another state."}, "notes": ["A learned potential took the relaxation's first steps, and DFT finished it. No distortion of lower symmetry was looked for, except any that an order of spins or orbitals brings, so the crystal may be unstable against one.", "The values with spin–orbit coupling rest on a further run, with no atom moved and the spins started along c. All the others leave it out. With Pa to Cm we haven't tested the coupling's effect on the formation energy against measurement, and it can differ much between functionals and between programs.", "The hull is built from a list of measured and predicted phases of these elements, in the same method. Most of those were relaxed by a learned potential and then loosely by DFT, which in a few left the potential's cell as it was.", "In our tests the cohesive energies of 22 transition metals missed by 0.4 eV per atom on average, and a compound carries its elements' errors in proportion.", "In our tests the cohesive energies of Th to Cm missed by up to 1 eV per atom.", "The states at the Fermi level are averaged over about 0.1 eV.", "The formation energy leaves out zero-point energy, which matters with so much hydrogen.", "A label such as H1 counts that element's sites, in the structure's order.", "Our list of phases has no other structure of this formula, so none was compared.", "Few compounds of Pa have been made, so a missing competing phase is likelier than usual.", "A partly filled 5f shell has several states in r²SCAN, and a calculation can end in one that is up to 0.1 eV per atom above the lowest, with another gap and another ranking of the magnetic orders. In our tests, r²SCAN's volumes for metals with moments on uranium, plutonium or americium ran from 6% too small to 15% too large.", "Protactinium has no stable isotope, so this crystal is radioactive.", "r²SCAN can give a metal moments that are too large, or that the real one lacks, and can choose the wrong order."], "caution": "Some of these results are doubtful; see the notes after them.", "structure": {"cell": {"a": 3.731, "b": 4.48, "c": 6.44}, "sites": [["Pa", "2a", 0, 0, 0], ["Mn", "2c", 0.5, 0.5, 0], ["H", "2d", 0.5, 0, 0.5], ["H", "8l", 0, 0.2641, 0.3294]], "relaxed_in": "r²SCAN", "before_relaxation": {"source": "a calculated one from the Alexandria database", "space_group": "Immm", "cell": {"a": 3.752, "b": 4.419, "c": 6.362}, "sites": [["Pa", "2a", 0, 0, 0], ["Mn", "2c", 0.5, 0.5, 0], ["H", "2d", 0.5, 0, 0.5], ["H", "8l", 0, 0.2714, 0.3267]]}}, "values": {"formation_energy_eV_per_atom": -0.266, "energy_above_hull_meV_per_atom": 23, "cohesive_energy_eV_per_atom": 3.31, "band_gap_eV": 0.0, "states_at_fermi_level_per_eV_per_atom": 0.26, "unenhanced_sommerfeld_coefficient_mJ_per_K2_per_mol_of_atoms": 0.62, "density_g_per_cm3": 8.98, "volume_Å3_per_atom": 7.69, "magnetic_order": "ferrimagnetic", "kind_of_order_is_decided_in_this_method": true, "net_moment_μB_per_formula_unit": 0.09, "formation_energy_with_spin_orbit_eV_per_atom": -0.27, "band_gap_with_spin_orbit_eV": 0.0, "dimensions_of_bonding": 3, "is_polar": false, "nearest_neighbours_Å": {"Mn–H": 1.61, "Pa–H": 2.24}, "neighbours": {"Pa": "14 H (2 at 2.24, 8 at 2.41 and 4 at 2.43 Å) and 6 Mn (4 at 2.92 and 2 at 3.22 Å)", "Mn": "6 H (4 at 1.61 and 2 at 1.87 Å) and 6 Pa (4 at 2.92 and 2 at 3.22 Å) [MnH₆ octahedron, uneven bonds, angles 86 to 94°]", "H1": "2 Mn at 1.87 Å (180° apart) and 2 Pa at 2.24 Å", "H2": "1 Mn at 1.61 Å and 3 Pa (2 at 2.41 and 1 at 2.43 Å)"}, "shortest_distances_of_other_pairs_Å": {"Pa–Pa": 3.73, "Mn–Mn": 3.73}, "lowest_mixture_of_other_formulas": [{"formula": "PaMnH6", "space_group": "R-3m", "share_of_atoms": 0.571, "formation_energy_eV_per_atom": -0.263, "structure_is_from": "Alexandria"}, {"formula": "Pa4H15", "space_group": "I-43d", "share_of_atoms": 0.339, "formation_energy_eV_per_atom": -0.402, "structure_is_by_analogy": true}, {"formula": "Mn4H", "space_group": "Ccce", "share_of_atoms": 0.089, "formation_energy_eV_per_atom": -0.026, "structure_is_from": "Alexandria"}], "energy_above_that_mixture_meV_per_atom": 23}, "notes_on_the_results": {"notes": ["Through its 14 H, Pa shares faces with 2 Pa and 4 Mn, edges with 8 Pa and 2 Mn, and corners with 2 Pa. Through its 6 H, Mn shares faces with 4 Pa, edges with 2 Pa, and corners with 2 Mn (Mn–H–Mn 180°).", "The formation energy is relative to tetragonal Pa, antiferromagnetic δ-Mn (lower in r²SCAN than its usual form) and H₂ molecules.", "The moments on protactinium are the spins alone, without the orbital moment, which opposes the spin and is usually as large or larger. The real moments on protactinium, and their order, may be quite different, and in many such metals they vanish.", "Its electrons could fill whole bands, but these overlap the next by at least 1.44 eV. DFT can miss strong correlation in the 5f bands of protactinium, so the real states at the Fermi level may be quite different.", "Its states at the Fermi level have no value with spin–orbit coupling, since the ground state and the further runs with it and without it don't all have the same net moment, which may or may not be the coupling's doing."]}, "run_times": {"relaxation_and_ground_state": ["The learned potential PET-OMat, first guess at the structure, which DFT may not use (7 atoms): 7 s on 4 vCPUs (Intel Xeon).", "r²SCAN single point, 4 runs: from 5 s (7 atoms, 576 k-points, light settings) to 15 s (14 atoms, 288 k-points, spin-polarised, light settings) on 4 vCPUs (Intel Xeon), summing to 42 s.", "r²SCAN single point, 4 runs (spin-polarised): from 8 s (14 atoms, 288 k-points, light settings) to 15 s (7 atoms, 1,600 k-points) on 16 vCPUs (Intel Xeon), summing to 44 s.", "r²SCAN relaxation (7 atoms, 720 k-points, 8 steps): 19 s on 4 vCPUs (Intel Xeon).", "r²SCAN relaxation, 5 runs (7 atoms, spin-polarised): from 9 s (600 k-points, 8 steps) to 19 s (1,600 k-points, 6 steps) on 16 vCPUs (Intel Xeon), summing to 63 s.", "r²SCAN single point, 2 runs (7 atoms, spin-polarised): 16 s (160 k-points) and 20 s (576 k-points, light settings) on 4 vCPUs (Intel Xeon).", "r²SCAN single point with band energies (7 atoms, 1,600 k-points, bands at 630 k-points, spin-polarised): 17 s on 16 vCPUs (Intel Xeon).", "r²SCAN single point with density of states (7 atoms, 384 k-points, 3,072-point k-mesh for the density of states, spin-polarised): 10 s on 16 vCPUs (Intel Xeon).", "r²SCAN+SOC single point with density of states (7 atoms, 384 k-points, 3,072-point k-mesh for the density of states): 22 s on 16 vCPUs (Intel Xeon).", "Together these used 49 vCPU-minutes."]}}